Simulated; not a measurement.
{"material": "amorphous Al₅₆Si₄₄ oxynitride with 44% N", "nominal_atomic_percent": {"Al": 23.24, "N": 25.74, "O": 32.76, "Si": 18.26}, "how_its_cells_were_made": "The learned potential PET-MAD-S 1.6 cooled 6 melts of about 100 atoms (starting temperature 3600 to 4200 K) at 80 to 91 K/ps, with its pressure corrected to DFT's, to 45% of their starting temperature, and then to 300 K in a few ps. VASP, in r²SCAN+rVV10 without spin, then relaxed each glass's atoms and volume at 0 K. Springs kept the hot anions from pairing. So fast a quench leaves more disorder than a real glass has, and the composition may really crystallise or unmix.", "cell": "Number 5 of 6. One cell's values scatter about the glass's.", "atoms_in_the_cell": {"Al": 23, "N": 25, "O": 33, "Si": 18}, "structure": {"method": "A learned potential's quench, last relaxed in r²SCAN+rVV10 by our DFT code.", "cubic_cell_side_angstrom": 10.381, "positions_angstrom": {"Al": [[5.84, 1.85, 9.99], [3.13, 7.81, 1.53], [9.64, 2.65, 6.88], [2.7, 6.41, 8.38], [8.13, 2.09, 1.23], [6.82, 9.82, 8.01], [9.6, 8.41, 8.92], [5.32, 3.71, 3.43], [1.5, 9.73, 4.61], [0.19, 3.28, 10.34], [6.17, 7.47, 1.11], [9.69, 4.76, 2.4], [0.09, 8.0, 2.05], [0.66, 3.09, 4.61], [7.05, 1.77, 5.79], [8.97, 6.49, 0.35], [8.17, 3.85, 4.32], [5.07, 6.88, 3.95], [3.51, 5.25, 5.71], [4.66, 4.27, 8.34], [9.65, 8.57, 5.19], [2.03, 3.11, 2.17], [2.8, 1.97, 9.72]], "N": [[9.5, 1.8, 0.02], [7.12, 3.28, 9.97], [8.08, 3.86, 2.04], [5.63, 7.9, 5.31], [6.31, 5.09, 8.08], [4.36, 3.02, 9.83], [6.22, 7.95, 8.12], [0.9, 3.09, 6.36], [3.35, 4.13, 7.12], [8.78, 6.76, 8.6], [8.13, 8.28, 4.33], [1.78, 10.07, 6.36], [0.55, 9.77, 9.06], [2.59, 0.25, 3.48], [2.13, 1.69, 1.04], [1.09, 5.52, 7.97], [2.56, 9.37, 0.81], [8.31, 0.72, 2.54], [9.17, 6.57, 2.3], [0.78, 8.05, 4.18], [2.96, 0.5, 8.68], [9.74, 1.05, 7.62], [6.99, 10.32, 6.13], [8.98, 4.05, 7.85], [7.13, 6.15, 0.16]], "O": [[6.86, 9.04, 1.18], [2.34, 2.95, 3.98], [3.84, 6.7, 6.91], [3.49, 7.56, 3.39], [4.3, 9.37, 7.01], [6.73, 2.6, 7.32], [9.98, 7.93, 0.29], [3.78, 5.42, 9.56], [2.54, 8.01, 8.96], [2.14, 5.7, 4.71], [5.93, 0.55, 8.93], [6.07, 9.94, 3.53], [6.37, 1.29, 1.23], [7.71, 5.53, 4.49], [4.49, 2.21, 3.24], [9.94, 4.35, 4.06], [9.9, 8.74, 6.95], [0.38, 9.94, 2.17], [0.58, 3.91, 1.58], [6.57, 3.02, 4.47], [9.84, 5.0, 10.11], [1.6, 6.93, 2.06], [8.7, 2.49, 5.4], [4.53, 7.13, 0.93], [6.42, 6.88, 2.79], [4.72, 5.16, 4.36], [8.38, 9.75, 9.1], [5.5, 4.4, 1.54], [10.08, 10.26, 4.66], [3.77, 1.3, 5.78], [1.53, 3.14, 9.09], [0.21, 1.94, 3.3], [3.07, 4.41, 1.67]], "Si": [[2.24, 9.5, 9.5], [3.37, 1.59, 4.2], [0.41, 10.14, 7.31], [6.71, 9.18, 4.89], [7.94, 6.8, 3.54], [7.01, 6.54, 8.67], [7.03, 4.48, 0.8], [9.83, 5.39, 8.43], [5.01, 7.93, 6.87], [9.8, 0.57, 3.19], [7.36, 3.74, 8.28], [4.11, 4.41, 0.49], [1.96, 6.94, 3.74], [1.71, 3.92, 7.52], [3.26, 0.22, 7.0], [6.86, 10.34, 2.15], [9.56, 0.61, 9.25], [2.02, 0.23, 1.84]]}}, "density": {"method": "The volume that VASP's r²SCAN+rVV10 gave after the learned potential's quench.", "known_error": "It was 4% from the measured density (root mean square) in 45 oxide glasses and dense films.", "g_per_cm3": 2.97}, "thermal_conductivity": {"method": "Calculated by the harmonic theory of Allen and Feldman, in r²SCAN+rVV10 without spin, by our plane-wave PAW DFT code. That relaxed the cell's atoms again at its volume, to 0.003 eV/Å, and found its force constants by perturbation theory, at 500 eV and Γ. They were interpolated to 4×4×4 wavevectors, with the long-ranged forces of the Born charges. A mode's diffusivity sums its couplings to the others by the heat flux, and we gave that sum's delta function a Gaussian's standard deviation of 1.7 meV, which is four spacings of the lower half of the modes. The modes have Bose–Einstein statistics, and the structure is frozen at every temperature. Anharmonicity, the long free paths of sound waves, any electrons' heat and a film's interfaces are left out.", "known_error": "It usually reads low, and it failed its check on films. For about 55 bulk oxide glasses at room temperature, it gave a median 0.8 of the measured value, and 0.65 to 1.1 for eight in ten. About a quarter of those were measured as diffusivities, which we multiplied by our own heat capacities. For 19 oxide and nitride films the median was 0.8 too, but that range was 0.5 to 1.6, and it predicted the changes between one laboratory's films no better than assuming none. In–Zn and In–Ga–Zn oxides read 0.45 to 0.75, and no oxide of Hf or Zr could be checked. Other temperatures are nearly unchecked, and the cold values can be much lower still, as Si₃N₄'s was at 100 K.", "cautions": ["Some of these results are doubtful; see the notes after them."], "at_300_k_w_per_m_k": 1.29, "along_x_y_and_z_at_300_k_w_per_m_k": [1.26, 1.29, 1.32], "by_temperature_w_per_m_k": {"100 K": 0.494, "150 K": 0.784, "200 K": 1.0, "250 K": 1.17, "300 K": 1.29, "400 K": 1.45, "500 K": 1.55, "600 K": 1.61}, "notes_on_the_results": {"cautions": ["In this cell, halving or doubling the Gaussian changes the value at 100 K by 11%."]}}, "dielectric_response": {"method": "Perturbation theory in r²SCAN+rVV10 by our DFT code, on a shifted 2×2×2 mesh, with the ions' part from the harmonic modes at Γ. One soft mode can dominate that part in a cell.", "known_error": "These weren't themselves checked against measurements. In 356 oxide cells both constants were a median 2% above those of a method in VASP, whose static constant erred by about 25% against measured oxides. That one was 1.6 to 1.8 times too high for five of nine films with much La or Zr, and only 0.4 to 0.6 of the four highest measured constants, those of Nb₂O₅, SrTa₂O₆, LaLuO₃ and a bismuth borate.", "electronic_dielectric_constant": 3.24, "static_dielectric_constant": 8.06, "mean_born_charges_e": {"Al": 2.77, "N": -2.24, "O": -1.93, "Si": 3.1}}, "run_times": ["r²SCAN+rVV10 relaxation, perturbation theory with a field and Allen–Feldman sums in our DFT code (99 atoms): 329 s on 16 vCPUs (AMD EPYC)."]}